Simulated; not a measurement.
{"formula": "Ti2MoGe", "space_group": "P4/mmm", "property": "electric field gradients and quadrupole couplings", "method": {"name": "r²SCAN", "program": "dft", "known_error": "In our tests on 74 crystals, 83 quadrupole couplings of various elements lay typically 10% from the measured ones, and within 25% four times in five, though small ones can be far off."}, "notes": ["The gradients are for atoms at rest. Vzz is the tensor's principal value of largest size. A coupling is the size of eQVzz/h, for the isotope's tabulated quadrupole moment Q (Stone, IAEA, INDC(NDS)-0833, 2021)."], "caution": "Some of these results are doubtful; see the notes after them.", "values": {"sites": {"Ti": {"Vzz_1e21_V_per_m2": -6.0, "asymmetry": 0.19, "Vzz_axis": "at right angles to c", "isotope": "49Ti", "quadrupole_coupling_size_MHz": 35.9, "highest_NQR_line_MHz": 7.66}, "Mo": {"Vzz_1e21_V_per_m2": -7.22, "asymmetry": 0.0, "isotope": "95Mo", "quadrupole_coupling_size_MHz": 3.84, "highest_NQR_line_MHz": 1.15}, "Ge": {"Vzz_1e21_V_per_m2": 1.23, "asymmetry": 0.0, "isotope": "73Ge", "quadrupole_coupling_size_MHz": 5.82, "highest_NQR_line_MHz": 0.97}}}, "structure": {"cell": {"a": 4.254, "c": 3.4}, "sites": [["Ti", "2e", 0, 0.5, 0.5], ["Mo", "1a", 0, 0, 0], ["Ge", "1c", 0.5, 0.5, 0]], "relaxed_in": "r²SCAN", "starting_structure": "a calculated one from the Alexandria database"}, "ground_state": {"method": "r²SCAN", "program": "dft", "energy_above_hull_meV_per_atom": 70, "magnetic_order": "none"}, "notes_on_the_results": {"notes": ["At Mo and Ge, a coarser mesh of k-points may change the gradient by up to a quarter, or by 0.04 × 10²¹ V/m² where it is small."]}, "run_times": {"this_property": ["r²SCAN single point with electric field gradients (4 atoms, 15,548 k-points): 8 s on 16 vCPUs (AMD EPYC).", "r²SCAN single point with electric field gradients (4 atoms, 6,272 k-points): 31 s on 4 vCPUs (Intel Xeon).", "Together these used 4.2 vCPU-minutes."]}}